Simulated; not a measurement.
{"formula": "SrCa(CO3)2", "space_group": "Pmc2_1", "property": "point defect", "of": {"defect": "Ce on Ca's site"}, "method": {"name": "r²SCAN supercell at one k-point, searched from several starting structures in PBEsol, corrected for its size, and set against HSE06's band edges", "program": "VASP 6.6.1, with our DFT code for the band edges and the permittivity, and pydefect 0.10.1 for the correction", "known_error": "Levels of a 4f shell weren't checked against measurement, but in r²SCAN Eu's lay 1.1 and 2.9 eV nearer the valence band, in two crystals, than an empirical model of spectra puts them; formation energies were 0.5 eV off for Schottky and Frenkel pairs, nearly all in halides, and a like calculation of neutral oxygen vacancies was 0.8 eV off."}, "notes": ["Charges from +2 to −4 were calculated, in a supercell of 80 atoms whose images lie 10.5 Å apart. There, at one mean-value k-point, away from Γ, VASP relaxed 30 defect structures with PBEsol, and then, with r²SCAN, the best at each charge that the defect held. A relaxation stops, often at its first step in the second functional, once it is predicted to gain under 4 meV more in the first or 8 meV in the second, and that gain is counted. One that runs out of steps may have up to 50 meV left. The size correction (after Kumagai and Oba) uses a static permittivity of 6.3 to 9.4 by axis.", "Each charge's spin was chosen at a k-point that splits degenerate levels, and in PBEsol unless another came close there, so a higher one may be the true one. Only the nearest neighbours are listed, so longer bonds may be left out.", "The remaining notes are on the crystal's structure and ground state.", "The gap in r²SCAN is typically 20 to 30% too narrow, by our tests."], "caution": "Some of these results are doubtful; see the notes after them.", "structure": {"cell": {"a": 5.246, "b": 6.393, "c": 7.343}, "sites": [["Sr", "2a", 0, 0.1115, 0], ["Ca", "2b", 0.5, 0.4823, 0.2947], ["C", "2a", 0, 0.4139, 0.5835], ["C", "2b", 0.5, 0.0383, 0.3222], ["O", "2a", 0, 0.2436, 0.6702], ["O", "2b", 0.5, 0.1504, 0.881], ["O", "4c", 0.211, 0.4923, 0.041], ["O", "4c", 0.2884, 0.1372, 0.2967]], "relaxed_in": "r²SCAN", "starting_structure": "a calculated one from the Materials Project"}, "values": {"stable_charges": null, "transition_levels": null, "formation_energy_with_fermi_level_at_valence_band_top_eV": null, "formation_energy_with_fermi_level_in_mid_gap_eV": null}, "ground_state": {"method": "r²SCAN", "program": "our DFT code", "energy_above_hull_meV_per_atom": 3, "magnetic_order": "none"}, "notes_on_the_results": {"notes": ["The band edges are HSE06's, by our DFT code, 6.8 eV apart. Aligned by the mean electrostatic potential, HSE06's valence-band top lies 0.88 eV below r²SCAN's, and its conduction-band bottom 0.43 eV above r²SCAN's, whose gap is 5.48 eV with the supercell's settings. Unless it is said below, a deep level stays put while those edges move, so its depth changes by that edge's shift.", "The defect's levels aren't settled, since at a charge of +2, 0, −1, −2, −3 and −4 a run didn't finish or didn't settle.", "The study goes on without counting those runs of the defect, so none of the numbers below is settled. That leaves no calculated state at a charge of +2 and −1, though one there may be stable. It may lie far lower, so any formation energy below may be far too high, and any charge beyond those that were calculated is a guess. As the Fermi level rises through the gap, the defect's charge goes from +1 to 0, then −2, then −3. (+1/0) lies 5.02 eV above the valence-band top and 1.76 eV below the conduction-band bottom. (0/−2) isn't settled: at a charge of −1, a state that holds its hole may be missing. Whatever that state's energy, the charges 0 and −2 cross 5.68 eV above the valence-band top and 1.11 eV below the conduction-band bottom. The charge of 0 may not be stable at all, since the state at a charge of −1 may lie lower. (−2/−3) lies 5.98 eV above the valence-band top and 0.81 eV below the conduction-band bottom.", "At a charge of +1, with one unpaired electron and 97% of the atoms' spin on one Ce, it has 9 O at 2.43 to 2.76 Å and 2 C at 2.96 Å, where Ca had 7 O at 2.37 to 2.47 Å and 2 C at 2.85 to 3.12 Å. At a charge of 0, with two unpaired electrons and 74% of the atoms' spin on one Ce, it has 8 O at 2.46 to 2.66 Å and 2 C at 2.64 to 3.01 Å, where Ca had 7 O at 2.37 to 2.47 Å and 1 C at 2.85 Å, and lies 0.3 Å off the site. At a charge of −2, with two unpaired electrons and 64% of the atoms' spin on one Ce, it has 6 O at 2.27 to 2.65 Å and 2 C at 2.68 to 2.71 Å, where Ca had 7 O at 2.37 to 2.47 Å and 1 C at 2.85 Å (of which 1 C is now 3.25 Å away and 2 O are now 2.79 to 2.94 Å away), and lies 0.6 Å off the site. At a charge of −3, with one unpaired electron and 96% of the atoms' spin on one Ce, it has 7 O at 2.31 to 2.77 Å and 2 C at 2.45 to 2.74 Å, where Ca had 7 O at 2.37 to 2.47 Å and 1 C at 2.85 Å (of which 1 C is now 3.35 Å away and 1 O is now 3.13 Å away), and lies 0.7 Å off the site.", "Formation energy, not settled: 0.90 eV with the Fermi level in mid-gap (−2.49 eV at the valence-band top and −0.49 eV at the conduction-band bottom), under the conditions of growth that favour the defect most, with chemical potentials, counted from the elements at 0 K, of −6.60 eV for Ce and −5.33 eV for Ca, in equilibrium with elemental C, solid CaCO₃ from the Materials Project, solid CeO₂ from the Materials Project and solid Ce₂(CO₃)₃ (structure by analogy). Where the energy is below zero, the defect would form until it had moved the Fermi level. These energies put the crystal 3 meV per atom above its competing phases of other formulas, which is within the functional's error, so it is taken as level with them, which narrows the chemical potentials' range or fixes them.", "At a charge of 0 the defect can capture a hole from the valence-band top, which frees 5.02 eV. Its luminescence isn't settled, since its levels aren't, so these numbers are only for information. The atoms then move, by 3.2 amu^½ Å in mass-weighted distance, and give 1.99 eV to phonons, so the emission peaks at 3.03 eV. Of that relaxation, 0.46 eV is the correction for the cell's size, mostly for the ions' polarisation beyond it. The motion and its forces are only those within the cell. By the forces that set off that motion, the phonons' mean energy is 85 meV, and so the Huang–Rhys factor is 23. That makes the band 0.97 eV wide at half its height in the cold, and 1.00 eV at 300 K. The two states' parabolas cross 1.2 eV up, which is the classical barrier to capture without light. Any error in HSE06's gap passes into these energies.", "At a charge of +2, 0, −1, −2, −3 and −4 at least one starting structure didn't settle, or rearranged the whole cell, and is left out. Where Ce has a partly filled d or f shell, its levels are less sure, since r²SCAN misplaces such a shell. Spin–orbit coupling is left out, though it is strong in the f shell of Ce."]}, "run_times": {"this_property": ["Our DFT code, r²SCAN single point (20 atoms, 54 k-points): 20 s on 4 vCPUs (AMD EPYC).", "Our DFT code, HSE06 single point with band energies (20 atoms, 24 k-points, bands at 2 k-points): 55 s on 16 vCPUs (AMD EPYC).", "Our DFT code, r²SCAN single point with band energies (20 atoms, 72 k-points, bands at 4 k-points): 20 s on 4 vCPUs (AMD EPYC).", "Our DFT code, r²SCAN DFPT Γ-point phonons, permittivity and Born charges with their ground state (20 atoms, 54 k-points, further k-points of its own for the field's response): 51 s on 16 vCPUs (AMD EPYC).", "pydefect, finite-size charge corrections, 17 runs: 2 to 5 s each on 4 vCPUs (AMD EPYC), summing to 48 s.", "Its runs, timed or not, include those on the perfect crystal, and any on an element, but not those behind its hull of competing phases."]}}